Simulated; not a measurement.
{"formula": "Pb2(C2O4)Cl2", "space_group": "C2/m", "property": "spin–orbit splittings at the band edges", "method": {"name": "r²SCAN with spin–orbit coupling", "program": "dft", "known_error": "In our tests on 11 semiconductors with no atom heavier than tellurium, r²SCAN's split-off energies were typically 5% under the measured ones (in Carrier and Wei, arXiv:cond-mat/0403409), while its gaps are usually too narrow, and its spin splittings have had only one test against measurement (Sakano et al., arXiv:1205.3005)."}, "notes": ["The bands, and so the gap, were made self-consistent with spin–orbit coupling, with no atom moved.", "The crystal has an inversion, which with time reversal keeps every level twofold, so no band's spins are split.", "Coordinates of k are in the reciprocal axes of the conventional cell.", "The remaining notes are on the crystal's structure and ground state.", "The gap in r²SCAN is typically 20 to 30% too narrow, by our tests."], "structure": {"cell": {"a": 5.933, "b": 5.902, "c": 9.474, "beta": 95.64}, "sites": [["Pb", "4i", 0.2332, 0, 0.2758], ["C", "4g", 0, 0.3686, 0], ["O", "8j", 0.057, 0.2708, 0.8914], ["Cl", "4i", 0.2718, 0, 0.6164]], "relaxed_in": "r²SCAN", "starting_structure": "a calculated one from the Materials Project"}, "values": {"r²SCAN_gap_without_the_coupling_eV": 3.27, "r²SCAN_gap_with_the_coupling_eV": 3.18, "valence_top_at": "near k = (0.56, 0.42, 0.19)", "conduction_bottom_at": "near k = (0.25, 0, −0.29)", "valence_spin_splitting_meV": 0, "valence_spin_splitting_coefficient_α_eV_Å": 0, "conduction_spin_splitting_meV": 0, "conduction_spin_splitting_coefficient_α_eV_Å": 0}, "ground_state": {"method": "r²SCAN", "program": "dft", "energy_above_hull_meV_per_atom": 49, "magnetic_order": "none"}, "notes_on_the_results": {"notes": ["Without the coupling, neither edge is a threefold level that lies clear of the other bands, so no split-off energy is given."]}, "run_times": {"this_property": ["r²SCAN+SOC single point with band energies (10 atoms, 64 k-points, with a search for the band edges over many further k-points): 16 s on 16 vCPUs (AMD EPYC)."]}}